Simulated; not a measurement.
{"material": "amorphous Cu₃₁Zr₂₇Zn₂₆Si₁₆", "nominal_atomic_percent": {"Cu": 31.0, "Si": 16.0, "Zn": 26.0, "Zr": 27.0}, "how_its_cells_were_made": "The learned potential PET-MAD-S 1.6 cooled 6 melts of about 100 atoms (starting temperature 1900 to 2200 K) at 21 to 24 K/ps, with its pressure corrected to DFT's, to 45% of their starting temperature, and then to 300 K in a few ps. VASP, in r²SCAN at one k-point, without spin, then relaxed each glass's atoms and volume at 0 K. So fast a quench leaves more disorder than a real glass has, and the composition may really crystallise or unmix.", "cell": "Number 5 of 6. One cell's values scatter about the glass's.", "atoms_in_the_cell": {"Cu": 30, "Si": 16, "Zn": 25, "Zr": 26}, "structure": {"method": "A learned potential's quench, relaxed in r²SCAN by VASP.", "cubic_cell_side_angstrom": 11.49, "positions_angstrom": {"Cu": [[10.11, 6.5, 11.13], [5.23, 6.03, 2.28], [7.89, 7.05, 10.23], [9.79, 3.96, 1.78], [1.24, 10.87, 8.15], [3.79, 2.3, 11.4], [8.18, 11.11, 7.88], [10.13, 6.51, 2.17], [10.47, 5.23, 4.47], [3.76, 9.41, 0.83], [10.6, 2.79, 3.68], [4.73, 1.98, 7.38], [6.33, 9.2, 10.08], [10.83, 9.42, 7.79], [4.51, 3.96, 5.91], [6.18, 10.14, 1.17], [6.8, 3.61, 8.23], [9.58, 9.95, 3.29], [5.68, 1.39, 0.98], [9.99, 7.19, 8.67], [3.08, 7.28, 1.75], [10.14, 11.26, 9.41], [5.72, 11.32, 8.53], [7.6, 2.96, 10.91], [5.38, 6.19, 5.13], [6.58, 2.27, 5.24], [10.53, 10.73, 0.46], [0.9, 2.59, 1.86], [0.79, 6.65, 0.84], [3.17, 10.6, 4.99]], "Si": [[10.24, 7.89, 4.05], [6.47, 7.91, 1.97], [3.71, 6.95, 8.95], [6.72, 9.32, 7.79], [2.47, 7.54, 10.98], [0.39, 4.77, 2.47], [0.65, 0.28, 10.26], [6.77, 5.02, 10.08], [7.11, 1.5, 7.3], [2.21, 9.5, 2.75], [3.59, 5.59, 3.81], [2.57, 3.44, 7.25], [2.21, 8.54, 5.68], [6.22, 8.31, 5.74], [5.4, 4.16, 0.42], [8.55, 11.39, 1.79]], "Zn": [[10.97, 0.53, 2.62], [0.06, 1.67, 5.53], [1.54, 2.71, 10.84], [2.61, 9.99, 10.09], [6.38, 0.8, 3.2], [4.74, 11.16, 10.87], [5.66, 1.89, 9.81], [10.29, 0.14, 6.89], [2.39, 0.88, 6.53], [1.75, 0.83, 3.75], [11.39, 4.44, 11.45], [6.91, 4.58, 5.9], [3.36, 2.12, 2.34], [0.25, 4.46, 6.69], [8.78, 9.17, 9.35], [8.31, 3.82, 3.82], [3.14, 0.95, 9.15], [1.64, 8.25, 8.28], [7.17, 9.72, 3.59], [11.47, 8.9, 1.87], [8.89, 5.97, 6.69], [4.24, 11.16, 2.73], [7.87, 2.35, 1.79], [4.12, 1.64, 4.77], [8.95, 1.91, 8.98]], "Zr": [[9.46, 4.65, 9.21], [6.23, 6.6, 7.92], [7.8, 6.74, 4.05], [8.69, 8.63, 0.83], [1.89, 3.68, 4.46], [5.55, 3.61, 3.2], [0.32, 2.19, 8.35], [4.1, 4.22, 9.34], [10.19, 1.86, 0.08], [4.04, 9.38, 7.46], [2.96, 6.15, 6.52], [11.38, 7.15, 6.42], [9.3, 3.16, 6.43], [0.25, 10.16, 4.94], [7.74, 5.43, 1.13], [5.16, 6.98, 11.21], [1.17, 5.54, 9.25], [7.71, 0.02, 10.77], [11.47, 8.75, 10.42], [1.87, 0.07, 0.99], [8.77, 0.69, 4.57], [2.82, 4.69, 1.13], [1.28, 6.98, 3.69], [5.9, 11.05, 5.71], [4.42, 8.39, 3.82], [8.82, 9.07, 6.05]]}}, "density": {"method": "The volume that VASP's r²SCAN gave after the learned potential's quench.", "known_error": "Against 31 measured amorphous metals it was 3% high on average, and its root-mean-square error in a change was 9%.", "g_per_cm3": 6.96}, "resistivity": {"method": "Calculated by the Kubo–Greenwood formula, in r²SCAN without spin, by our plane-wave PAW DFT code, at 500 eV on a shifted 3×3×3 mesh. The formula's delta function is broadened to a half-width of 0.1 eV at 1/e of its height. The conductivity is averaged over the axes. The structure is VASP's relaxed one, with no thermal motion, so the temperature enters only by the Fermi function. Spin–orbit coupling, localisation beyond the cell, and a real sample's impurities, voids and surfaces are left out.", "known_error": "It narrowly missed our bar on 93 measured amorphous metals with under 40% of Mn, Fe and Co. It was about 10% low on average, and the root-mean-square error of the logarithm was 26% (32% among films), against 53% for one constant. By a split made afterwards, the 71 that are based on transition metals give 21% against 28%, with 83% of clearly different pairs in the right order, where our bar is 85%. All ten that measure over 300 µΩ cm came out at 0.4 to 0.7 of that. Only one of the 93 held nitrogen, and none was a boride or phosphide of an early transition metal.", "cautions": ["Some of these results are doubtful; see the notes after them."], "at_300_k_microohm_cm": 223.0, "at_other_broadenings_microohm_cm": {"0.05 eV": 278.0, "0.2 eV": 213.0, "0.4 eV": 193.0}, "notes_on_the_results": {"cautions": ["In this cell, the program found no broadening at which the conductivity is level at 300 K.", "Halving or doubling the broadening changes it by over a fifth, so it isn't converged.", "The ten checked alloys that were calculated at over 200 µΩ cm came out at 0.5 to 1.4 of their measured values, and mostly too low."]}}, "density_of_states": {"method": "Our sums over the same levels, in r²SCAN without spin, by our plane-wave PAW DFT code, each broadened by exp(−x²/s²) with s = 0.15 eV, and counting both spins.", "known_error": "It wasn't checked against measurements. A measured Sommerfeld coefficient is larger than the bare one, by the electrons' coupling to vibrations and spins.", "at_the_fermi_level_per_ev_and_atom": 0.42}, "run_times": ["r²SCAN ground state and Kubo–Greenwood sums in our DFT code (97 atoms): 229 s on 16 vCPUs (AMD EPYC)."]}